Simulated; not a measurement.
{"formula": "Ba2Cu4Sb3As", "space_group": "P-4m2", "property": "orbital make-up of the electronic states", "method": {"name": "r²SCAN, with Löwdin's projections of the states", "program": "our DFT code", "known_error": "In our tests on 61 crystals, our DFT code and VASP agreed within 0.05 eV on a centre and 1 point on a share nine times in ten, but another choice of orbitals often changes a share by 10 to 60% of itself, and typically moves a centre by 0.1 eV, or by 0.3 for an early metal's d and 0.7 for a metal's p."}, "notes": ["Our DFT code projects the states on free atoms' orbitals, made orthogonal by Löwdin's method, and our own script averages over energy, so counts and shares are approximate.", "A shell's centre is the mean energy of the middle 80% of its filled states, over all its element's atoms, and its marks are the means around their 10% and 90% points. Its count includes its share of the bonds, so a formally empty shell has one too.", "Energies are from the Fermi level, and states are counted down to −12 eV, or −17 for Ba 5p, Sb 5s, Sb 5p, As 4s and As 4p. A shell may have gaps between its marks, so its centre is a mean and needn't be a level. Weight in a distant band can pull a mark far out, and the centre too.", "Densities of states are of both spins, and are converged to about 5%, except beside narrow peaks and in dips. Those at the Fermi level are averaged over about 0.1 eV, so beside a steep edge they take in its tail.", "The rest of the states lies in shells that aren't named, such as most elements' outer s, or in no orbital, as between the atoms. Most metals' empty p shells aren't projected on, so their neighbours' counts and shares take in part of that weight.", "The empty d shell of Ba is projected on for the shares, and not for the counts.", "The d shell of Ba is wide enough to take in part of the neighbours' states, so its weight at the Fermi level can be too high.", "These states are calculated without spin–orbit coupling, which would split Ba 5p and Sb 5p."], "structure": {"cell": {"a": 4.644, "c": 10.549}, "sites": [["Ba", "2g", 0, 0.5, 0.2486], ["Cu", "1a", 0, 0, 0], ["Cu", "1b", 0.5, 0.5, 0], ["Cu", "2g", 0, 0.5, 0.6165], ["Sb", "1c", 0.5, 0.5, 0.5], ["Sb", "2g", 0, 0.5, 0.8715], ["As", "1d", 0, 0, 0.5]], "relaxed_in": "r²SCAN", "starting_structure": "a calculated one from the Alexandria database"}, "values": {"filled_shells": {"Ba 5p": {"electrons_per_atom": 6.0, "centre_eV": -13.46, "lower_mark_eV": -13.7, "upper_mark_eV": -12.4}, "Cu 3d": {"electrons_per_atom": 9.8, "centre_eV": -2.95, "lower_mark_eV": -3.8, "upper_mark_eV": -2.0}, "Sb 5s": {"electrons_per_atom": 1.7, "centre_eV": -9.43, "lower_mark_eV": -10.8, "upper_mark_eV": -5.1}, "Sb 5p": {"electrons_per_atom": 4.2, "centre_eV": -2.81, "lower_mark_eV": -5.3, "upper_mark_eV": -0.6}, "As 4s": {"electrons_per_atom": 1.9, "centre_eV": -10.7, "lower_mark_eV": -12.3, "upper_mark_eV": -4.9}, "As 4p": {"electrons_per_atom": 4.0, "centre_eV": -3.04, "lower_mark_eV": -6.1, "upper_mark_eV": -0.7}}, "states_at_the_fermi_level_per_eV_per_atom": 0.34, "mean_states_per_eV_per_atom_in_ranges_from_the_fermi_level": {"−1.5 to 0 eV": 0.53, "−0.3 to 0 eV": 0.41, "0 to 0.3 eV": 0.3, "0 to 1.5 eV": 0.2}, "shares_at_the_fermi_level_percent": {"Sb 5p": 46, "Cu 3d": 20, "As 4p": 14, "Ba 5d": 11, "Sb 5s": 2, "As 4s": 1, "the rest": 6}, "states_at_the_fermi_level_per_eV_per_atom_of_its_element": {"Ba 5d": 0.19, "Cu 3d": 0.17, "Sb 5s": 0.023, "Sb 5p": 0.53, "As 4s": 0.045, "As 4p": 0.47}}, "ground_state": {"method": "r²SCAN", "program": "our DFT code", "energy_above_hull_meV_per_atom": 16, "magnetic_order": "none"}, "notes_on_the_results": {"notes": ["Within 1.5 eV of the Fermi level the density of states, per eV and atom and averaged over about 0.1 eV, is highest (0.72) at −1.40 eV. Within 1.5 eV of the Fermi level it is lowest (0.11) at +0.90 eV."]}, "run_times": {"this_property": ["Our DFT code, r²SCAN single point with density of states, 2 runs (10 atoms, 256 k-points, 1,372-point k-mesh for the density of states): 44 s each on 16 vCPUs (AMD EPYC).", "Of these, the runs added for the analysis of the shells (methods run: r²SCAN) used 12 vCPU-minutes.", "Of these, the runs added for the analysis of the Fermi level (methods run: r²SCAN) used 12 vCPU-minutes.", "A calculation may also rest on runs that weren't added for it."]}}